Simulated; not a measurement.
{"formula": "CaAl2SiO6", "space_group": "Cc", "property": "point defect", "of": {"defect": "O vacancy", "site": ["O", "4a", 0.3719, 0.2226, 0.0802]}, "method": {"name": "r²SCAN supercell at one k-point, searched from several starting structures in PBEsol, corrected for its size, and set against HSE06's band edges", "program": "VASP 6.6.1, with our DFT code for the band edges and the permittivity, and pydefect 0.10.1 for the correction", "known_error": "Seven anion vacancies' levels were 0.6 eV from measured ones on average; formation energies were 0.5 eV off for Schottky and Frenkel pairs, nearly all in halides, and a like calculation of neutral oxygen vacancies was 0.8 eV off."}, "notes": ["Charges from +2 to 0 were calculated, in a supercell of 80 atoms whose images lie 9.6 Å apart. There, at one mean-value k-point, away from Γ, VASP relaxed ten defect structures with PBEsol, and then, with r²SCAN, the best at each charge that the defect held. A relaxation stops, often at its first step in the second functional, once it is predicted to gain under 4 meV more in the first or 8 meV in the second, and that gain is counted. One that runs out of steps may have up to 50 meV left. The size correction (after Kumagai and Oba) uses a static permittivity of 8.5 to 9.5 by axis. Of three sites it is on the one that is lowest at a charge of +2, by 0.86 and 1.37 eV in PBEsol. Its other charges were started only there, and on another site its levels may differ. Of the six sites that O has, only three were calculated.", "The remaining notes are on the crystal's structure and ground state.", "The gap in r²SCAN is typically 20 to 30% too narrow, by our tests."], "caution": "Some of these results are doubtful; see the notes after them.", "values": {"host_band_gap_eV": 6.64, "stable_charges": [2, 1, 0], "further_charges_may_be_stable": true, "transition_levels": [{"charges": "+2/+1", "above_valence_band_eV": 3.85, "below_conduction_band_eV": 2.79}, {"charges": "+1/0", "above_valence_band_eV": 4.03, "below_conduction_band_eV": 2.62}], "formation_energy_with_fermi_level_at_valence_band_top_eV": {"+2": -5.99, "+1": -2.13, "0": 1.9}, "formation_energy_with_fermi_level_in_mid_gap_eV": 0.66, "growth_for_these_energies": {"favours_the_defect": "most", "chemical_potentials_from_elements_at_0_K_eV": {"O": -4.91}, "in_equilibrium_with": ["the phases into which the crystal would decompose, in its place", "elemental Si", "solid Al₂O₃ from the Materials Project", "solid Ca₃Al₂Si₃O₁₂ from the Materials Project", "solid Ca₂Al₂SiO₇ from the Materials Project"]}, "opposite_growth": {"chemical_potentials_from_elements_at_0_K_eV": {"O": -1.1}, "in_equilibrium_with": ["the phases into which the crystal would decompose, in its place", "O₂ gas at 1000 K and 1 bar"], "adds_to_formation_energy_eV": 3.81}, "unpaired_electrons": {"+2": 0, "+1": 1, "0": 0}, "capture_of_a_carrier": {"charge_before": 1, "captures": "hole", "zero_phonon_line_eV": 3.85, "relaxation_energy_eV": 2.36, "mean_phonon_energy_meV": 48, "huang_rhys_factor": 48.9, "classical_barrier_to_nonradiative_capture_eV": 0.24, "emission_peak_if_radiative_eV": 1.5, "emission_width_at_300_K_eV": 0.93}}, "structure": {"cell": {"a": 9.631, "b": 8.631, "c": 5.268, "beta": 105.91}, "sites": [["Ca", "4a", 0, 0.1866, 0], ["Al", "4a", 0.0081, 0.4107, 0.5208], ["Al", "4a", 0.2972, 0.402, 0.9695], ["Si", "4a", 0.2223, 0.0963, 0.5418], ["O", "4a", 0.1065, 0.4266, 0.8833], ["O", "4a", 0.1402, 0.2576, 0.4626], ["O", "4a", 0.1626, 0.0111, 0.7714], ["O", "4a", 0.3737, 0.4742, 0.7329], ["O", "4a", 0.3719, 0.2226, 0.0802], ["O", "4a", 0.3973, 0.0898, 0.634]], "relaxed_in": "r²SCAN", "starting_structure": "a calculated one from the Materials Project"}, "ground_state": {"method": "r²SCAN", "program": "our DFT code", "energy_above_hull_meV_per_atom": 56, "magnetic_order": "none"}, "notes_on_the_results": {"notes": ["Aligned by the mean electrostatic potential, HSE06's valence-band top lies 0.85 eV below r²SCAN's, and its conduction-band bottom 0.18 eV above r²SCAN's, whose gap is 5.62 eV with the supercell's settings. Unless it is said below, a deep level stays put while those edges move, so its depth changes by that edge's shift.", "At a charge of +2, one Al atom nearby moves 1.1 Å away from the site, and then has 4 O at 1.69 to 1.94 Å. At a charge of +1, with one unpaired electron and 31% of the atoms' spin on one Al, its 2 nearest Al (at first 1.74 to 1.83 Å away) move about 0.15 Å outwards. At a charge of 0, its 2 nearest Al (at first 1.74 to 1.83 Å away) move by up to 0.2 Å inwards.", "These energies put the crystal 56 meV per atom above its competing phases of other formulas, so it is taken as level with them, which narrows the chemical potentials' range or fixes them.", "At a charge of +1 the defect can capture a hole from the valence-band top, which frees 3.85 eV. The atoms then move, by 6.3 amu^½ Å in mass-weighted distance, and give 2.36 eV to phonons, so the emission peaks at 1.50 eV. Of that relaxation, 0.60 eV is the correction for the cell's size, mostly for the ions' polarisation beyond it. The motion and its forces are only those within the cell. By the forces that set off that motion, the phonons' mean energy is 48 meV, and so the Huang–Rhys factor is 49. That makes the band 0.79 eV wide at half its height in the cold, and 0.93 eV at 300 K. The two states' parabolas cross 0.24 eV up, which is the classical barrier to capture without light. Any error in HSE06's gap passes into these energies. Stiff modes rule the phonons' mean energy, so the Huang–Rhys factor is a lower bound. The hole is taken from its band's edge, though by this method it first traps itself in this crystal, by 1.09 eV, which would lower the zero-phonon line by as much. In our tests in GaN, this method's emission peaks were 0.15 to 0.9 eV too low.", "No run was made at a negative charge, since the search stops where PBEsol shows no level of the defect's own for more electrons, so such a state isn't ruled out.", "A separate search, for the crystal's neutral vacancies, which our DFT code relaxed from a learned potential's guesses, found this defect lower, with a formation energy at the valence-band top of 1.14 eV at a charge of 0, though perhaps on another site. So a stable charge or a level may be missing or wrong here.", "O₂ is taken as no richer than at 1000 K and 1 bar, and all else is at 0 K. With the Fermi level less than 2.99 eV above the valence-band top its energy is below zero, so it would form until it had pushed the Fermi level back. No growth is in equilibrium with so unstable a crystal. Its own atoms' chemical potentials are on average 0.06 eV higher than those that are used, and one element's may be many times that, which would shift the formation energies, but not the levels.", "The charge +1 is stable by only 0.09 eV, which is within this method's error, so it may not be stable at all. Only the nearest neighbours are listed, so longer bonds may be left out. HSE06 often makes so wide a gap too narrow, by a few tenths of an eV or, in the widest, by over 2 eV, so levels may lie further from one edge or both than is given, and one just inside the true gap may be missed. The edges' error also passes into the formation energies of charged states, and of those with a shallow or localised carrier.", "The remaining notes are on the crystal's structure and ground state.", "Another structure of this formula, one from the Materials Project in space group C2, lies 36 meV per atom below the crystal."]}, "run_times": {"this_property": ["Our DFT code, r²SCAN single point (20 atoms, 45 k-points): 17 s on 4 vCPUs (Intel Xeon).", "Our DFT code, HSE06 single point with band energies (20 atoms, 30 k-points, bands at 1 k-point): 30 s on 16 vCPUs (AMD EPYC).", "Our DFT code, r²SCAN single point with band energies (20 atoms, 90 k-points, bands at 4 k-points): 17 s on 4 vCPUs (Intel Xeon).", "Our DFT code, r²SCAN DFPT Γ-point phonons, permittivity and Born charges with their ground state (20 atoms, 45 k-points, further k-points of its own for the field's response): 30 s on 16 vCPUs (AMD EPYC).", "pydefect, finite-size charge corrections, 10 runs: 2 to 5 s each on 4 vCPUs, summing to 32 s.", "Its runs, timed or not, include those on the perfect crystal, and any on an element, but not those behind its hull of competing phases."]}}